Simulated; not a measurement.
{"what": "The least recoil energy that knocks TiCl off a surface, as in sputtering and in the ion step of plasma atomic layer etching", "surface": "bare TiN(100), then modified (N replaced by 3 Cl: 2 in the cell, or 2.8 per nm²)", "kick": "It's given to the group TiCl, led by its Ti, with ligands that it shared with its neighbours, along the outward normal. All its atoms get the same velocity, whereas a real collision usually hits one. Of a recoil of the Ti alone, only 57% would be the motion of the group as a whole, so its threshold could be quite different.", "series": "Other records change the material, its ending, the modifier, its coverage, the kicked atoms or the angle.", "method": "Born–Oppenheimer molecular dynamics in plane-wave PAW DFT, with r²SCAN in VASP, a cutoff of 400 eV and no dipole correction. It has a shifted 2×2 mesh, Gaussian smearing of 0.2 eV, whose free energy it follows, and the PAW files Cl, N and Ti_pv.", "search": "The kicked atoms are given one common velocity, and the rest start still, at 0 K. Velocity Verlet moves them on VASP's forces, with no thermostat and a time step that keeps each move under about 0.1 Å. As bonds stretch, the electrons are solved again from spin-polarised starts, and a lower state is taken. A trial near the threshold then goes back to about where that state became the lower. The energy that it still gains is added to the outward motion of the kicked atoms and their ligands. A trial ends once the leading atom has turned back, or has come clear, with whatever it carries, by 2.5 Å more than the covalent radii's sum and at least 4 Å, or by 0.8 Å less once it's over the whole slab and pulled by under 0.2 eV/Å. One that does neither in 1.6 ps or 700 steps, or that nears the slab's next image, counts as not leaving. One that is clear counts as leaving if it has energy to spare. That is its kinetic energy along the normal, less the binding that remains and the numerical drift of the total energy, of which a hot molecule, or one with atoms that weren't kicked, is charged only its rise's share. The binding comes from the slab and the fragment calculated apart, each neutral and as it stands. Kicks are tried until one that takes it off and one that doesn't lie within 6%. That assumes that a stronger kick never does less, which can fail where the atom runs into others or can take them with it. Where that seemed likely, a weaker kick was tried too.", "limits": "This is one site and one direction, and counts only the first flight. What leaves is taken to be neutral, and the electrons stay in their lowest state that was found. Their total spin is free to change, which a real flight may be too quick for, and would then cost more. There are no vibrations, which would spread the threshold, and no spin–orbit coupling, which would lower it for a heavy open-shell atom. It isn't the ion energy at which sputtering begins, since an ion passes on only part of its energy, and that has to be turned outwards.", "check_against_measurements": "Three thresholds in r²SCAN were checked against electron-beam damage. A threshold's largest part is the energy to free an atom, which was checked by 24 elements' cohesive energies, without zero-point or spin–orbit terms. In r²SCAN those are a mean of 0.36 eV (6%) off, and the differences between elements 0.51 eV (25%), of which 94% have the right sign. The three thresholds meet the marks that were set beforehand, and those differences miss theirs, of 20%. Neither check has a surface of this sort, so it's unchecked.", "slab": "Ti₃₂Cl₆N₃₀, over 71 Å². The slab was cut from the bulk crystal, with 4 atomic layers. The lowest 2 are held at the bulk's places. The modified layer is the lowest, in r²SCAN+rVV10 in our DFT code, of those that learned potentials proposed after 7,235 trial structures. A plasma leaves a layer that is less ordered, and often thicker. Its lattice is r²SCAN+rVV10's, from our DFT code. Its free atoms were relaxed in r²SCAN in VASP, to a largest force of 0.03 eV/Å.", "threshold_in_r²SCAN": {"eV": 10.7, "between_eV": [10.38, 10.95], "found": "as the middle of those two kicks, to within 2.7%", "the_Ti_leaves_just_above_it_as": "TiCl", "ratio_to_the_frozen_removal_energy": 1.59, "note": "After a kick of 10.38 eV, TiCl₂ comes clear, but too slowly along the normal to get away. It then still has 2.1 eV of sideways motion, and wasn't followed further, so it might bounce off, and a kick under this threshold remove it in the end."}, "the_kicked_atoms": {"about": "In r²SCAN, before the kick. Bonds are judged by distance, up to 1.25 times the covalent radii's sum, but none is counted between a compound's cations, and only one for an H on a non-metal. Bader's charges scatter by about 0.1 e between like atoms.", "kicked_mass_Da": 83.3, "depth_of_the_Ti_under_the_highest_atom_Å": 2.69, "bonds_to_the_rest_Å": {"Ti–N": [1.91, 2.02, 2.04], "Ti–Cl": [2.93], "Cl–Ti": [2.47, 2.71, 2.77]}, "bonds_within_the_group_Å": {"Ti–Cl": [2.35]}, "in_the_way": "Going straight, a kicked Ti would pass 2.40 Å from Cl 65. They're 2.93 Å apart at rest, and their covalent radii sum to 2.62.", "Bader_charges_e": {"the_kicked_Ti": 1.62, "the_whole_group": 0.88, "mean_of_the_atoms_that_hold_it": {"Cl": -0.7, "N": -1.7, "Ti": 1.75}}}, "frozen_removal_energy": {"about": "The energy to take the kicked atoms far away with every atom frozen, theirs and the slab's, as single points on the r²SCAN structure. The slab and the free atoms are each neutral, and each the lowest that a few starting spins led to. The other methods start from r²SCAN's electronic states, and only rVV10 has long-range dispersion. Nothing relaxes, so it's more than a desorption energy.", "eV": {"r²SCAN": 6.71, "r²SCAN+rVV10": 7.27, "PBEsol": 8.08, "RPBE": 5.58}, "the_methods": "agree that it costs energy", "spread_eV": 2.5, "spread_%_of_r²SCAN's": 37.2, "moments_in_r²SCAN_μB": {"free TiCl": 3, "the slab that is left": 0.0}}, "trials_in_r²SCAN": [{"kick_eV": 8.823, "outcome": "the Ti turned back", "after_fs": 382, "steps_calculated": 142, "highest_rise_of_the_group's_centre_Å": 5.55, "drift_of_the_total_energy_%_of_the_kick": 1.0}, {"kick_eV": 9.69, "outcome": "the Ti turned back", "after_fs": 355, "steps_calculated": 137, "highest_rise_of_the_group's_centre_Å": 6.38, "gained_by_changes_of_spin_state_eV": 0.02, "drift_of_the_total_energy_%_of_the_kick": 0.0}, {"kick_eV": 10.38, "outcome": "TiCl₂ comes clear, but would fall back", "after_fs": 648, "steps_calculated": 246, "highest_rise_of_the_group's_centre_Å": 7.86, "kinetic_energy_along_the_normal_eV": 0.0, "binding_that_remains_eV": 0.25, "spare_eV": -0.25, "gained_by_changes_of_spin_state_eV": 0.02, "drift_of_the_total_energy_%_of_the_kick": 0.2}, {"kick_eV": 10.95, "outcome": "TiCl leaves", "after_fs": 291, "steps_calculated": 123, "highest_rise_of_the_group's_centre_Å": 7.74, "kinetic_energy_along_the_normal_eV": 0.95, "binding_that_remains_eV": 0.26, "spare_eV": 0.65, "gained_by_changes_of_spin_state_eV": 0.02, "drift_of_the_total_energy_%_of_the_kick": 0.5}, {"kick_eV": 12.11, "outcome": "TiCl leaves", "after_fs": 223, "steps_calculated": 108, "highest_rise_of_the_group's_centre_Å": 7.48, "kinetic_energy_along_the_normal_eV": 2.61, "binding_that_remains_eV": 0.33, "spare_eV": 2.16, "gained_by_changes_of_spin_state_eV": 0.06, "drift_of_the_total_energy_%_of_the_kick": 1.3}], "the_slowest_flight_that_left": {"about": "In r²SCAN, after the kick of 10.95 eV. The rise, the kinetic energy and the pull are along the normal, for the centre of mass of the kicked atoms with any ligands that hung on them, less any that have broken away. Their moment is that within the PAW spheres, which hold only part of it.", "columns": ["fs", "rise_Å", "kinetic_energy_eV", "the_cell's_potential_energy_eV", "pull_back_eV_per_Å", "moment_μB"], "rows": [[10.21, 0.5, 9.75, 1.18, 3.81, 0.0], [21.66, 1.02, 7.92, 2.84, 3.45, 1.14], [34.65, 1.55, 6.32, 3.81, 2.49, 1.42], [48.64, 2.06, 5.29, 4.15, 1.6, 1.55], [62.37, 2.52, 4.73, 4.78, 0.79, 1.6], [77.94, 3.03, 4.5, 5.27, 0.34, 1.64], [93.28, 3.52, 4.29, 5.52, 0.53, 1.62], [110.84, 4.06, 3.86, 5.9, 1.03, 1.69], [126.5, 4.51, 3.37, 6.2, 1.14, 1.77], [145.06, 5.01, 2.8, 6.38, 1.13, 1.85], [166.96, 5.54, 2.23, 6.24, 0.98, 1.89], [189.78, 6.03, 1.81, 6.29, 0.78, 1.93], [215.9, 6.53, 1.44, 7.01, 0.68, 1.97], [243.67, 7.01, 1.14, 6.98, 0.52, 2.02], [277.35, 7.53, 0.97, 7.19, 0.17, 2.04]], "hardest_pull_eV_per_Å": 3.81, "at_a_rise_of_Å": 0.5, "as_TiCl_comes_clear": {"angle_from_the_normal_deg": 48, "kinetic_energy_of_its_sideways_motion_eV": 1.18, "kinetic_energy_of_its_rotation_and_vibration_eV": 0.27, "kinetic_energy_of_the_slab_eV": 1.12, "largest_move_of_an_atom_of_the_slab_Å": 1.36}}, "tests_of_the_method": {"The frozen removal energy in r²SCAN on a shifted 4×4 mesh": {"eV": 6.84, "difference_eV": 0.13, "difference_%": 2.0}}, "structure": {"about": "In Å, with atoms counted from 0.", "cell": [[8.449, 0.0, 0.0], [0.0, 8.449, 0.0], [0.0, 0.0, 22.9]], "symbols": ["Ti", "Ti", "Ti", "Ti", "Ti", "Ti", "Ti", "Ti", "N", "N", "N", "N", "N", "N", "N", "N", "Ti", "Ti", "Ti", "Ti", "Ti", "Ti", "Ti", "Ti", "N", "N", "N", "N", "N", "N", "N", "N", "Ti", "Ti", "Ti", "Ti", "N", "N", "N", "Ti", "Ti", "Ti", "Ti", "N", "N", "Ti", "Ti", "Ti", "Ti", "N", "N", "N", "Ti", "Ti", "Ti", "Ti", "N", "N", "N", "N", "N", "N", "Cl", "Cl", "Cl", "Cl", "Cl", "Cl"], "positions": [[2.112, 4.224, 2.0], [4.224, 6.336, 2.0], [2.112, 0.0, 2.0], [4.224, 2.112, 2.0], [6.336, 4.224, 2.0], [0.0, 6.336, 2.0], [6.336, 0.0, 2.0], [0.0, 2.112, 2.0], [4.224, 4.224, 2.0], [6.336, 6.336, 2.0], [4.224, 0.0, 2.0], [6.336, 2.112, 2.0], [0.0, 4.224, 2.0], [2.112, 6.336, 2.0], [0.0, 0.0, 2.0], [2.112, 2.112, 2.0], [4.224, 4.224, 4.112], [6.336, 6.336, 4.112], [4.224, 0.0, 4.112], [6.336, 2.112, 4.112], [0.0, 4.224, 4.112], [2.112, 6.336, 4.112], [0.0, 0.0, 4.112], [2.112, 2.112, 4.112], [6.336, 4.224, 4.112], [0.0, 6.336, 4.112], [6.336, 0.0, 4.112], [0.0, 2.112, 4.112], [2.112, 4.224, 4.112], [4.224, 6.336, 4.112], [2.112, 0.0, 4.112], [4.224, 2.112, 4.112], [6.408, 4.238, 6.154], [-0.006, 6.291, 6.302], [2.04, 4.237, 6.322], [4.233, 6.3, 6.488], [2.115, 6.333, 6.288], [4.241, 4.239, 6.323], [6.335, 6.326, 6.311], [0.067, 8.499, 8.275], [2.013, 6.33, 8.422], [4.091, 4.209, 8.468], [6.431, 6.574, 8.45], [4.234, 6.318, 8.534], [-0.003, 4.216, 6.206], [6.331, -0.003, 6.28], [0.0, 2.151, 6.14], [2.119, -0.016, 6.239], [4.227, 2.162, 6.247], [2.104, 2.116, 6.272], [4.223, -0.009, 6.274], [6.344, 2.134, 6.267], [4.152, -2.065, 10.51], [2.176, 2.119, 8.324], [4.166, 0.013, 8.409], [6.227, 1.955, 8.296], [2.087, 0.014, 8.323], [4.213, 2.108, 8.335], [0.009, 0.008, 6.234], [-0.008, -1.906, 8.301], [2.186, 4.182, 8.337], [-2.102, 8.497, 8.409], [6.772, 4.164, 8.895], [6.477, -1.916, 10.987], [4.173, -4.404, 10.955], [0.174, 1.801, 9.97], [1.811, -2.123, 10.893], [4.073, 0.28, 10.897]], "held_atoms": [0, 1, 2, 3, 4, 5, 6, 7, 8, 9, 10, 11, 12, 13, 14, 15, 16, 17, 18, 19, 20, 21, 22, 23, 24, 25, 26, 27, 28, 29, 30, 31], "kicked_atoms": [55, 62], "direction_of_the_kick": [0, 0, 1], "moves_of_over_0.2_Å_by_the_end_of_the_trial_at_10.95_eV": {"Ti 41": [0.02, 0.05, -0.25], "Ti 52": [0.51, 0.27, 0.11], "Ti 54": [0.09, 0.21, 0.02], "Ti 55": [-0.27, -1.57, 7.15], "N 56": [0.04, 0.15, 0.13], "N 57": [-0.13, 0.11, -0.12], "Cl 62": [-1.01, -4.79, 8.55], "Cl 63": [0.57, 0.28, -0.16], "Cl 64": [1.16, -0.15, -0.7], "Cl 65": [-0.26, 0.47, -0.46], "Cl 66": [0.46, -0.29, 0.05], "Cl 67": [0.42, 0.06, 0.47]}}, "run_times": ["r²SCAN relaxation in VASP (68 atoms): 1,006 s on 32 vCPUs (Intel Xeon).", "single point in VASP (r²SCAN), 7 runs (65 to 68 atoms): 207 to 1,232 s each on 32 vCPUs (AMD EPYC, Intel Xeon).", "single points of a free atom or molecule in VASP, in several spin states (r²SCAN), 4 runs (2 to 3 atoms): 199 to 426 s each on 16 vCPUs (AMD EPYC, Intel Xeon).", "a leg of a r²SCAN trajectory in VASP, 24 runs (68 atoms): 1,889 to 10,752 s each on 32 vCPUs (AMD EPYC, Intel Xeon).", "single points in VASP (r²SCAN, r²SCAN+rVV10, PBEsol, RPBE), 2 runs (66 to 68 atoms): 320 to 373 s each on 32 vCPUs (AMD EPYC, Intel Xeon).", "single points of a free atom or molecule in VASP, in several spin states (r²SCAN, r²SCAN+rVV10, PBEsol, RPBE) (2 atoms): 499 s on 16 vCPUs (Intel Xeon).", "r²SCAN single point in VASP, with Bader's charges by critic2 (68 atoms): 271 s on 32 vCPUs (AMD EPYC)."]}